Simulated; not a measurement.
{"formula": "(NO2)AsF6", "space_group": "C2/m", "property": "band gap", "method": {"name": "HSE06, without phonons or spin–orbit coupling, but for the values that name the coupling", "program": "dft", "known_error": "In our tests on crystals of molecules or rare-gas atoms, HSE06's gap was 2 to 4.6 eV narrower than our G₀W₀'s and 3.8 narrower than one measured band gap, though 0.3 above one edge of absorption."}, "notes": ["Coordinates of k are in the reciprocal axes of the conventional cell."], "caution": "The crystal's structure or ground state is in some doubt; see the notes after the results.", "values": {"band_gap_eV": 5.97, "gap_type": "indirect", "valence_top_at": "Γ", "conduction_bottom_at": "zone-boundary point k = (0, 1, 0)", "least_direct_gap_eV": 6.01, "least_direct_gap_at": "zone-boundary point k = (0, 1, 0)", "band_gap_with_spin_orbit_eV": 5.97}, "structure": {"cell": {"a": 6.436, "b": 7.062, "c": 5.337, "beta": 98.92}, "sites": [["As", "2a", 0, 0, 0], ["N", "2d", 0, 0.5, 0.5], ["O", "4i", 0.3421, 0, 0.5614], ["F", "4i", 0.2733, 0, 0.0439], ["F", "8j", -0.005, 0.1729, 0.7668]], "relaxed_in": "r²SCAN+rVV10", "starting_structure": "a calculated one from the Materials Project"}, "ground_state": {"method": "r²SCAN+rVV10", "program": "dft", "energy_above_hull_meV_per_atom": 0, "band_gap_eV": 4.16, "magnetic_order": "none"}, "notes_on_the_results": {"notes": ["Spin–orbit coupling doesn't change the gap in r²SCAN on this structure, and so is taken not to change HSE06's.", "The remaining notes are on the crystal's structure and ground state.", "The crystal's relaxation moved far from the starting structure."]}, "run_times": {"this_property": ["HSE06 single point with band energies (10 atoms, 45 k-points, bands at 6 k-points): 12 s on 16 vCPUs (Intel Xeon).", "r²SCAN single point, 2 runs (10 atoms): 6 s (75 k-points) and 8 s (360 k-points) on 4 vCPUs.", "r²SCAN single point with band energies, 2 runs (10 atoms, 75 k-points): 4 s (bands at 32 k-points) and 7 s (bands at 146 k-points) on 4 vCPUs.", "r²SCAN+SOC single point with band energies (10 atoms, 75 k-points, with a search for the band edges over many further k-points): 7 s on 16 vCPUs (AMD EPYC).", "Together these used 6.7 vCPU-minutes.", "Of these, the runs added for a study of the band edges with spin–orbit coupling (methods run: r²SCAN, r²SCAN+SOC) used 3.5 vCPU-minutes.", "A calculation may also rest on runs that weren't added for it."]}}